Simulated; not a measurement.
{"step": "HfI2* → HfI* + I*", "face": "HfN(100)", "about": "Part of a network of reactions for the thermal atomic layer deposition of HfN on itself. The slab was cut from the crystal at rev-vdW-DF2's lattice (a = 4.529 Å), and is 6.9 Å thick, with its lowest 50% of atoms held and Hf and N outermost. In rev-vdW-DF2 it had the lowest surface energy of 6 endings with the film's own formula, of 6 low-index faces that aren't polar, each in its smallest cell. In rev-vdW-DF2's tests of this slab with Cl, CO and an adatom, a finer k-mesh than the energies' moved an energy of adsorption by up to 0.02 eV (1.1%), a wider cell (where the site was the same) by 0.01 eV (0.6%), and more held layers by 0.07 eV (3.0%), where the percentages are of those energies' mean size. Its low work function can bring the program's warning of density in the vacuum, but 7.5 Å more vacuum moved the energies of NH₃, NH₂ and Br by at most 0.001 eV (0.1% of their binding). Vibrations are taken on a rigid slab, so by the reduced mass the stretch of a bond to one of its N, other than H's, can be a quarter or more too low.", "method": "Plane-wave PAW DFT in our DFT code. rev-vdW-DF2 made the structures and vibrations, from starts that learned potentials proposed, and r²SCAN+rVV10, optB88-vdW and RPBE are single points on those structures. optB88-vdW is close kin to rev-vdW-DF2, so their agreement shows little, and RPBE has no dispersion, so it binds large fragments too weakly. A star marks what is adsorbed. Each fragment is alone in its cell on a clean face, where a film that grows is crowded and rough. Energies are electronic, with no zero-point energy unless they say so. The slab is Hf40N40, with its lowest 40 atoms held, in a cell of 1.03 nm² by 22.5 Å, with a dipole correction. Its k-mesh is 2×2 shifted for structures and 3×3 for energies, which are extrapolated from a Gaussian smearing of 0.2 eV. Each energy had a search for lower electronic states. rev-vdW-DF2's also tested for a magnet, and the other methods have spin only where it found one. Wavenumbers are with the slab held still, so by the reduced mass the stretch of a bond to one of its atoms is too low, by up to about half where that atom is much the lighter. Reactants and products are each at their lowest found, and apart, from runs that aren't among those timed here. Atoms count as bonded within 1.22 times the sum of their covalent radii plus 0.1 Å, and hollows of different stacking aren't told apart.", "search": "The learned potential PET-MAD began 18 scans and 40 guesses with the bonds half made, and refined the lowest, which it also tried at 24 other places. Another learned potential climbed from 32 copies of the lowest tops. DFT tried 2 of the lowest paths, and a lower one may exist. Moves between sites and conformers are taken to be faster than the step. One calculator jumped between all these structures, which is the likely cause of any warning on its trajectory's energy.", "known_errors": ["Against 15 barriers of small molecules on Ru, Rh, Ir and NiAl, derived from measurements (three are those of functionals that match molecular beams, one of them RPBE), the mean absolute error was 0.41 eV (46% of the mean size) in rev-vdW-DF2, 0.50 (55%) in r²SCAN+rVV10, 0.35 (39%) in optB88-vdW and 0.16 (18%) in RPBE. On average rev-vdW-DF2 put the 7 from the gas 0.56 eV (77%) too low, the 5 splittings on the surface 0.29 eV (31%) too low and the 3 recombinations 0.28 eV (22%) too high. In rev-vdW-DF2, 29 differences between them of over 0.2 eV (0.87 on average) were 58% off, and 86% had the right sign. So rev-vdW-DF2 missed our pass mark (0.2 eV and 25%, with differences under 50% off and 85% right in sign). RPBE met it. Trends between faces are barely tested. No measured case had a halogen, a precursor or a large ligand, or was on Mo or a silicide.", "In all 26 whole reactions that were checked against tabulated enthalpies (of metal halides, carbonyls and RuO₄), all four methods put the way from the gaseous precursor to the film too far uphill, by a mean 1.6 to 1.9 eV a molecule (47% to 57% of the mean size). Their spread doesn't show this error, and how it's shared among the steps is unknown.", "A random 162 steps were searched again on PET-MAD alone, about three times as hard and from another seed. In rev-vdW-DF2 its top was over 0.1 eV lower (about 14% of a typical barrier) in 24, and that much higher in 11. Only 10 of the lower ones were converged saddles that lead to the products, and those were at most 0.5 eV lower.", "As a test of the program alone, VASP made r²SCAN+rVV10 single points on the same structures for 1099 steps of smaller fragments without spin. Its barriers differed from our DFT code's by a mean 0.004 eV (0.6% of their mean size), and by at most 0.03."], "outcome": "The top is a saddle that was converged on DFT's forces, with a negative curvature along its mode. DFT relaxations from its two sides gave the structures before and after it. Those could stop at 0.05 eV/Å, so either may be a shelf and no true minimum.", "top_above_the_reactants_eV": {"rev-vdW-DF2": 0.84, "r²SCAN+rVV10": 0.7, "optB88-vdW": 0.78, "RPBE": 0.77, "range": "0.14 eV, 18% of their mean size (0.14 eV without RPBE)"}, "reaction_energy_eV": {"rev-vdW-DF2": 0.73, "r²SCAN+rVV10": 0.54, "optB88-vdW": 0.66, "RPBE": 0.5, "range": "0.23 eV, 38% of their mean size (0.19 eV without RPBE)", "signs": "agree"}, "rates": {"about": "By transition-state theory, at kT/h over the highest in free energy of the top and the two sides, with no tunnelling, diffusion or count of equivalent paths. Where two fragments meet, a constant is per site, and is to be multiplied by both coverages. The adsorbate's atoms vibrate harmonically on a rigid slab, with imaginary modes and those under 50 cm⁻¹ raised to that, which understates the entropy of what is loosely bound.", "°C": [200, 300, 400], "forward": {"rev-vdW-DF2_zero_point_change_to_the_top_eV": -0.01, "rev-vdW-DF2_prefactor_over_the_top_at_300_°C_per_s": "2.7e+12", "log10_rate_constant_per_s": {"rev-vdW-DF2": [3.5, 5.1, 6.2], "r²SCAN+rVV10": [5.0, 6.3, 7.3], "optB88-vdW": [4.3, 5.7, 6.7], "RPBE": [4.3, 5.7, 6.7], "range": [1.5, 1.2, 1.1], "range_without_RPBE": [1.5, 1.2, 1.1]}}, "backward": {"rev-vdW-DF2_zero_point_change_to_the_top_eV": 0.0, "rev-vdW-DF2_prefactor_over_the_top_at_300_°C_per_s": "1.3e+12", "log10_rate_constant_per_s": {"rev-vdW-DF2": [10.9, 11.1, 11.3], "r²SCAN+rVV10": [10.4, 10.7, 10.9], "optB88-vdW": [10.9, 11.1, 11.3], "RPBE": [9.3, 9.8, 10.1], "range": [1.6, 1.3, 1.2], "range_without_RPBE": [0.5, 0.4, 0.4]}}}, "in_rev-vdW-DF2": {"apart": {"HfI2*": "Hf to 4 Hf and 1 N; I to 1 Hf (×2)", "HfI*": "Hf to 4 Hf and 1 N; I to 1 Hf", "I*": "I to 1 Hf"}, "along_the_path": {"before": {"eV_against_the_top_on_the_structures_mesh": -0.21, "parting_Hf1–I2_Å": 2.92, "bonded": "Hf to 4 Hf and 1 N; I to 1 Hf (×2)"}, "top": {"eV_against_the_top_on_the_structures_mesh": 0.0, "parting_Hf1–I2_Å": 4.31, "bonded": "Hf to 4 Hf and 1 N; I to 2 Hf; I to 1 Hf"}, "after": {"eV_against_the_top_on_the_structures_mesh": -0.01, "parting_Hf1–I2_Å": 4.8, "bonded": "Hf to 4 Hf and 1 N; I to 1 Hf (×2)"}}, "at_the_top": {"bonds_to_the_slab_Å": {"Hf1–N(s)": [2.06], "Hf1–Hf(s)": [3.06, 3.06, 3.08, 3.11], "I2–Hf(s)": [2.94, 3.58], "I3–Hf(s)": [3.04]}, "own_bonds_Å": {"Hf1–I3": 2.85}, "bader_charge_e": -0.58, "bader_charges_e": {"Hf1": 0.68, "I2": -0.65, "I3": -0.61}, "work_function_eV": {"clean": 2.87, "with_it": 3.86}, "d_band_centre_of_the_bonded_atoms_when_clean_eV": 1.44, "moment_of_the_cell_μB": 0.95, "largest_move_of_a_slab_atom_Å": 0.16, "wavenumbers_cm-1": "9 29 38 54 72 75 107 135 162", "structure_Å": "Hf1 0.00 0.00 2.00; I2 -3.17 -2.82 2.78; I3 2.36 -1.26 3.00; Hf(s) 1.07 2.03 -0.03; Hf(s) 2.10 -1.08 -0.02; Hf(s) -2.04 1.00 -0.05; Hf(s) -1.04 -2.10 0.00; N(s) 0.03 -0.04 -0.05; Hf(s) -4.02 -3.08 -0.02"}}, "doubts": ["Some of these results are doubtful; see the notes after them."], "notes_on_the_results": {"doubts": ["On a rigid slab the saddle has no imaginary mode, so its lowest one is left out of the rates."]}, "run_times": ["a search for a fragment's poses with the learned potential PET-MAD (83 atoms): 509 s on 16 vCPUs (Intel Xeon).", "a search for a step's saddles with the learned potential PET-MAD (83 atoms): 840 s on 16 vCPUs (AMD EPYC).", "rev-vdW-DF2 search for a saddle and its ends in our DFT code, with the learned potential PET-MAD choosing the steps (83 atoms): 901 s on 16 vCPUs (AMD EPYC).", "rev-vdW-DF2 relaxation of a slab in our DFT code (80 atoms): 41 s on 16 vCPUs (AMD EPYC).", "rev-vdW-DF2 single point on a slab in our DFT code, with a search for lower electronic states, 3 runs (80 to 83 atoms): 29 to 522 s each on 16 vCPUs (AMD EPYC).", "r²SCAN+rVV10 single point on a slab in our DFT code, with a search for lower electronic states, 2 runs (80 to 83 atoms): 399 to 3,635 s each on 16 vCPUs (Intel Xeon).", "optB88-vdW single point on a slab in our DFT code, with a search for lower electronic states, 2 runs (80 to 83 atoms): 164 to 1,637 s each on 16 vCPUs (Intel Xeon).", "RPBE single point on a slab in our DFT code, with a search for lower electronic states, 2 runs (80 to 83 atoms): 51 to 398 s each on 16 vCPUs (AMD EPYC).", "searches for saddles and their ends with a learned potential, and not DFT (83 atoms): 16 s on one shared H100.", "rev-vdW-DF2 force constants of an adsorbate by finite differences in our DFT code (83 atoms): 656 s on 16 vCPUs (AMD EPYC)."]}